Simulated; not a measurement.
{"material": "HfOs on CdSe(0001)", "family": "metallic compounds on III–V and II–VI semiconductors", "design": {"semiconductor": "CdSe", "face": "(0001)", "contact": "HfOs"}, "name": "HfOs on CdSe(0001)", "semiconductor": "CdSe", "semiconductor_face": "(0001)", "contact": "HfOs", "contact_structure": "relaxed from COD 1523505", "contact_space_group": "Pm-3m", "spin": "none, so any magnetic order is left out", "terminating_element": null, "segregated_element": null, "method": "Periodic cells of alternating semiconductor and contact, each with two interfaces and its own orientation of the contact, which takes the strain. The learned potential PET-MAD chose each cell's endings and arrangement. Our DFT code then relaxed all but the semiconductor's middle in r²SCAN (PAW, 480 eV). A barrier joins r²SCAN's Fermi level to the bulk's HSE06 band edges through the electrostatic potential in that middle, with spin–orbit coupling in the valence edge. It is the named face's, and the interface energy is the mean of that face's and the opposite one's. The interface energy is against the bulk semiconductor and the strained contact, whose strain energy is the learned potential's, at the chemical potentials given, which are in the middle of any range that is left free, and against the pure element for any added atoms. That with no reservoir has each cell at the potentials that favour it least, of those that the two crystals allow. A relaxation has settled once its forces are under 0.12 eV/Å and the next step promises under 0.03 eV, or once they are under 0.35 eV/Å and two steps have gained under 0.03 eV.", "check_against_measurements": {"summary": "This method failed its comparison with measurements on such contacts. Against 47 published barriers of cleanly laid contacts on III–V crystals, nearly all pure metals and two on an antimony-covered face, it was 0.30 eV off (root mean square), and 0.19 eV too low on average. The difference between two contacts on one crystal was 0.22 eV off, which is worse than the 0.17 eV of predicting none, though the difference between two semiconductors under one metal did beat that. These compounds, the ordered alloys and interface energies are unchecked. So these values are this method's, and aren't known to be a real contact's.", "properties": {}}, "notes": ["on this polar face the barrier is rough, as the potential's slope in the semiconductor's middle is followed in a straight line to the face", "every interface is clean and at 0 K; the search lets the outer 3 to 4 Å of each crystal mix, which for a reactive metal can take up most or all of the contact, as that may be only 11 Å thick", "the search is short and can miss the lowest arrangement, and the barriers have no image lowering or band bending", "the k-mesh is shifted to leave out the zone's centre, so states at a band's very edge aren't sampled; a negative barrier means that the Fermi level lies in the band, and its size is rough", "VASP supplied the band edges' small steps from the k-mesh to the true extrema, and the spin–orbit shift", "the search could add or remove outer atoms, so the element that meets the contact needn't be the one that usually ends this face", "the comparison with measurements above has no II–VI crystal; in a separate one, electron barriers on ZnS, ZnTe and CdTe were nearly 0.4 eV too low"], "caution": "Some of these results are doubtful; see the notes after them.", "electron_barrier_eV": -0.13, "hole_barrier_eV": 1.55, "hse06_band_gap_eV": 1.41, "interface_energy_J_per_m2": 0.32, "interface_energy_with_no_reservoir_J_per_m2": 1.32, "values_are": "means over the cells", "cells_without_a_result": 0, "barrier_standard_error_eV": 0.27, "barrier_standard_error_is": "from these cells' scatter", "chemical_potentials_against_the_elements_eV": {"Cd": -0.76, "Se": -0.76, "Hf": -0.77, "Os": -0.77}, "cells": [{"contact_face": "(100)", "contact_strains_percent": [-1.6, -5.3], "area_angstrom2": 98.1, "formula": "Cd41Hf50Os40Se50", "electron_barrier_eV": 0.14, "hole_barrier_eV": 1.28, "interface_energy_J_per_m2": -0.07, "rough_electron_barrier_at_the_opposite_face_eV": -0.25, "depth_of_the_deepest_atom_whose_bonding_differs_from_the_bulks_angstrom": 3.4, "k_mesh": [4, 2, 1], "largest_force_eV_per_angstrom": 0.045, "relaxation_settled": true, "thickest_mixed_layer_angstrom": 0.0, "contact_atoms": 90, "contact_atoms_over_3.6_angstrom_from_the_semiconductors": 62, "structure_from_the_learned_potential": {"lattice_angstrom": [[-8.692, 0.0, 0.0], [2.173, -11.292, 0.0], [-0.004, -2.429, 41.954]], "species": ["Os", "Os", "Os", "Os", "Os", "Os", "Os", "Os", "Os", "Os", "Hf", "Hf", "Hf", "Hf", "Hf", "Hf", "Hf", "Hf", "Hf", "Hf", "Se", "Se", "Se", "Se", "Se", "Se", "Se", "Cd", "Cd", "Cd", "Cd", "Cd", "Se", "Se", "Se", "Se", "Se", "Se", "Cd", "Cd", "Cd", "Cd", "Cd", "Cd", "Se", "Se", "Se", "Se", "Se", "Se", "Cd", "Cd", "Cd", "Cd", "Cd", "Cd", "Se", "Se", "Se", "Se", "Se", "Se", "Cd", "Cd", "Cd", "Cd", "Cd", "Cd", "Se", "Se", "Se", "Se", "Se", "Se", "Cd", "Cd", "Cd", "Cd", "Cd", "Cd", "Se", "Se", "Se", "Se", "Se", "Se", "Cd", "Cd", "Cd", "Cd", "Cd", "Cd", "Se", "Se", "Se", "Se", "Se", "Se", "Cd", "Cd", "Cd", "Cd", "Cd", "Cd", "Se", "Se", "Se", "Se", "Se", "Se", "Se", "Hf", "Hf", "Hf", "Hf", "Hf", "Hf", "Hf", "Hf", "Hf", "Hf", "Os", "Os", "Os", "Os", "Os", "Os", "Os", "Os", "Os", "Os", "Hf", "Hf", "Hf", "Hf", "Hf", "Hf", "Hf", "Hf", "Hf", "Hf", "Os", "Os", "Os", "Os", "Os", "Os", "Os", "Os", "Os", "Os", "Hf", "Hf", "Hf", "Hf", "Hf", "Hf", "Hf", "Hf", "Hf", "Hf", "Os", "Os", "Os", "Os", "Os", "Os", "Os", "Os", "Os", "Os", "Hf", "Hf", "Hf", "Hf", "Hf", "Hf", "Hf", "Hf", "Hf", "Hf"], "cartesian_positions_angstrom": [[-4.141, -0.908, -16.592], [-6.351, -7.697, -16.622], [-1.937, -7.692, -16.602], [0.204, -5.452, -16.57], [0.194, -9.948, -16.575], [-4.159, -5.477, -16.585], [-4.124, -9.942, -16.541], [-6.323, -3.184, -16.499], [0.21, -0.906, -16.438], [-1.972, -3.215, -16.44], [-4.142, -7.689, -15.011], [-6.362, -5.487, -14.916], [-4.163, -3.228, -14.904], [-2.03, -0.921, -14.863], [-1.918, -9.934, -14.889], [-6.285, -9.868, -14.858], [0.212, -3.189, -14.788], [-6.263, -0.894, -14.808], [-1.994, -5.521, -14.831], [0.2, -7.679, -14.806], [0.294, -10.078, -13.169], [-6.109, -7.527, -13.131], [-4.133, -1.228, -13.043], [-2.283, -7.89, -13.053], [0.05, -5.238, -12.98], [-3.942, -4.793, -12.758], [-4.774, -10.65, -12.702], [0.022, -1.225, -12.114], [-6.43, -3.178, -12.271], [-1.955, -3.124, -12.014], [-4.266, -8.315, -11.349], [-0.191, -9.926, -10.638], [-6.508, -3.662, -9.557], [-2.171, -11.195, -9.369], [-0.125, -0.044, -9.483], [0.003, -7.532, -9.442], [-2.142, -3.726, -9.393], [-4.382, -7.49, -8.977], [-6.622, -8.788, -8.357], [0.051, -4.928, -8.448], [-2.112, -8.72, -8.318], [-4.371, -4.833, -8.439], [-6.572, -1.236, -8.423], [-2.258, -1.281, -8.361], [-6.519, -8.782, -5.757], [0.0, -5.018, -5.757], [-2.173, -8.782, -5.757], [-4.346, -5.018, -5.757], [-6.519, -1.255, -5.757], [-2.173, -1.255, -5.757], [-4.346, -7.528, -4.877], [-6.519, -3.764, -4.877], [0.0, -7.528, -4.877], [-2.173, -3.764, -4.877], [-4.346, 0.0, -4.877], [0.0, 0.0, -4.877], [-4.346, -7.528, -2.212], [-6.519, -3.764, -2.212], [0.0, -7.528, -2.212], [-2.173, -3.764, -2.212], [-4.346, 0.0, -2.212], [0.0, 0.0, -2.212], [-6.519, -8.782, -1.332], [0.0, -5.018, -1.332], [-2.173, -8.782, -1.332], [-4.346, -5.018, -1.332], [-6.519, -1.255, -1.332], [-2.173, -1.255, -1.332], [-6.519, -8.782, 1.332], [0.0, -5.018, 1.332], [-2.173, -8.782, 1.332], [-4.346, -5.018, 1.332], [-6.519, -1.255, 1.332], [-2.173, -1.255, 1.332], [-4.346, -7.528, 2.212], [-6.519, -3.764, 2.212], [0.0, -7.528, 2.212], [-2.173, -3.764, 2.212], [-4.346, 0.0, 2.212], [0.0, 0.0, 2.212], [-4.346, -7.528, 4.877], [-6.519, -3.764, 4.877], [0.0, -7.528, 4.877], [-2.173, -3.764, 4.877], [-4.346, 0.0, 4.877], [0.0, 0.0, 4.877], [-6.519, -8.782, 5.757], [0.0, -5.018, 5.757], [-2.173, -8.782, 5.757], [-4.346, -5.018, 5.757], [-6.519, -1.255, 5.757], [-2.173, -1.255, 5.757], [-6.52, -8.835, 8.375], [-0.011, -4.982, 8.421], [-2.133, -8.711, 8.407], [-4.517, -5.031, 8.471], [-6.433, -1.188, 8.441], [-2.165, -1.396, 8.5], [-0.003, -0.071, 9.18], [-4.373, -7.56, 9.205], [0.07, -7.482, 9.199], [-4.234, 0.059, 9.245], [-6.613, -3.629, 9.414], [-2.283, -3.966, 9.383], [-6.381, -10.796, 11.784], [-4.323, -2.932, 11.816], [-2.018, -5.376, 11.848], [0.67, -3.271, 11.82], [-1.969, -10.465, 11.85], [0.408, -7.717, 11.883], [-4.395, -7.79, 11.901], [-1.926, -7.919, 13.577], [0.106, -5.549, 13.658], [0.268, -10.085, 13.641], [-4.204, -10.051, 13.654], [-4.037, -5.705, 13.716], [-2.092, -3.398, 13.723], [0.217, -1.227, 13.724], [-6.198, -3.396, 13.753], [-4.146, -1.043, 13.746], [-6.353, -7.823, 13.77], [-6.318, -5.619, 15.312], [-6.316, -1.108, 15.306], [-1.966, -1.081, 15.307], [-1.978, -10.096, 15.372], [-6.311, -10.106, 15.376], [-1.968, -5.633, 15.41], [-4.121, -7.876, 15.404], [0.176, -7.87, 15.399], [0.175, -3.387, 15.417], [-4.113, -3.384, 15.468], [-4.141, -5.628, 17.099], [-4.14, -1.084, 17.067], [-6.312, -3.366, 17.092], [0.203, -5.61, 17.074], [-1.963, -7.884, 17.07], [-4.147, -10.127, 17.058], [0.204, -1.105, 17.057], [-1.972, -3.353, 17.102], [-6.322, -7.862, 17.081], [0.209, -10.13, 17.054], [-1.968, -5.619, 18.74], [-1.968, -1.098, 18.712], [-4.145, -3.358, 18.747], [-6.318, -5.614, 18.733], [0.203, -7.872, 18.731], [-1.969, -10.134, 18.72], [-6.317, -1.102, 18.708], [0.206, -3.359, 18.742], [-4.144, -7.878, 18.732], [-6.317, -10.137, 18.715], [-4.142, -5.612, 20.411], [-4.142, -1.099, 20.383], [-6.316, -3.357, 20.408], [0.203, -5.61, 20.41], [-1.968, -7.871, 20.391], [-4.145, -10.13, 20.373], [0.205, -1.101, 20.386], [-1.968, -3.356, 20.409], [-6.318, -7.868, 20.389], [0.206, -10.132, 20.376], [-1.967, -5.614, 22.08], [-1.966, -1.104, 22.047], [-4.144, -3.36, 22.066], [-6.322, -5.61, 22.077], [0.198, -7.867, 22.047], [-1.969, -10.132, 22.033], [-6.319, -1.106, 22.049], [0.203, -3.36, 22.077], [-4.143, -7.869, 22.05], [-6.319, -10.134, 22.034], [-4.142, -5.612, 23.728], [-4.14, -1.097, 23.691], [-6.328, -3.355, 23.742], [0.198, -5.603, 23.761], [-1.968, -7.865, 23.71], [-4.142, -10.13, 23.661], [0.206, -1.105, 23.714], [-1.958, -3.357, 23.736], [-6.328, -7.863, 23.692], [0.199, -10.129, 23.69]]}, "structure_relaxed_in_r2scan": {"lattice_angstrom": [[-8.692, 0.0, 0.0], [2.173, -11.292, 0.0], [0.001, -2.413, 42.047]], "species": ["Os", "Os", "Os", "Os", "Os", "Os", "Os", "Os", "Os", "Os", "Hf", "Hf", "Hf", "Hf", "Hf", "Hf", "Hf", "Hf", "Hf", "Hf", "Se", "Se", "Se", "Se", "Se", "Se", "Se", "Cd", "Cd", "Cd", "Cd", "Cd", "Se", "Se", "Se", "Se", "Se", "Se", "Cd", "Cd", "Cd", "Cd", "Cd", "Cd", "Se", "Se", "Se", "Se", "Se", "Se", "Cd", "Cd", "Cd", "Cd", "Cd", "Cd", "Se", "Se", "Se", "Se", "Se", "Se", "Cd", "Cd", "Cd", "Cd", "Cd", "Cd", "Se", "Se", "Se", "Se", "Se", "Se", "Cd", "Cd", "Cd", "Cd", "Cd", "Cd", "Se", "Se", "Se", "Se", "Se", "Se", "Cd", "Cd", "Cd", "Cd", "Cd", "Cd", "Se", "Se", "Se", "Se", "Se", "Se", "Cd", "Cd", "Cd", "Cd", "Cd", "Cd", "Se", "Se", "Se", "Se", "Se", "Se", "Se", "Hf", "Hf", "Hf", "Hf", "Hf", "Hf", "Hf", "Hf", "Hf", "Hf", "Os", "Os", "Os", "Os", "Os", "Os", "Os", "Os", "Os", "Os", "Hf", "Hf", "Hf", "Hf", "Hf", "Hf", "Hf", "Hf", "Hf", "Hf", "Os", "Os", "Os", "Os", "Os", "Os", "Os", "Os", "Os", "Os", "Hf", "Hf", "Hf", "Hf", "Hf", "Hf", "Hf", "Hf", "Hf", "Hf", "Os", "Os", "Os", "Os", "Os", "Os", "Os", "Os", "Os", "Os", "Hf", "Hf", "Hf", "Hf", "Hf", "Hf", "Hf", "Hf", "Hf", "Hf"], "cartesian_positions_angstrom": [[-4.138, -0.932, -16.626], [-6.34, -7.712, -16.661], [-1.939, -7.704, -16.642], [0.203, -5.461, -16.62], [0.203, -9.973, -16.619], [-4.146, -5.487, -16.614], [-4.124, -9.963, -16.581], [-6.32, -3.206, -16.548], [0.212, -0.939, -16.491], [-1.97, -3.216, -16.516], [-4.149, -7.708, -15.036], [-6.371, -5.518, -14.934], [-4.157, -3.233, -14.962], [-2.043, -0.931, -14.908], [-1.912, -9.913, -14.916], [-6.286, -9.898, -14.872], [0.224, -3.212, -14.84], [-6.256, -0.887, -14.835], [-1.962, -5.552, -14.878], [0.222, -7.706, -14.852], [0.259, -10.079, -13.198], [-6.119, -7.582, -13.161], [-4.178, -1.226, -13.058], [-2.294, -7.847, -13.07], [0.084, -5.27, -13.003], [-4.039, -4.782, -12.785], [-4.806, -10.661, -12.684], [0.034, -1.31, -12.269], [-6.42, -3.158, -12.32], [-2.01, -3.123, -12.127], [-4.26, -8.305, -11.365], [-0.16, -9.955, -10.661], [-6.506, -3.658, -9.533], [-2.16, -11.193, -9.338], [-0.122, -0.025, -9.442], [0.002, -7.535, -9.424], [-2.136, -3.729, -9.427], [-4.389, -7.491, -8.964], [-6.625, -8.81, -8.366], [0.054, -4.924, -8.474], [-2.114, -8.711, -8.332], [-4.361, -4.832, -8.472], [-6.57, -1.228, -8.442], [-2.24, -1.297, -8.378], [-6.519, -8.782, -5.757], [0.0, -5.018, -5.757], [-2.173, -8.782, -5.757], [-4.346, -5.018, -5.757], [-6.519, -1.255, -5.757], [-2.173, -1.255, -5.757], [-4.346, -7.528, -4.877], [-6.519, -3.764, -4.877], [0.0, -7.528, -4.877], [-2.173, -3.764, -4.877], [-4.346, 0.0, -4.877], [0.0, 0.0, -4.877], [-4.346, -7.528, -2.212], [-6.519, -3.764, -2.212], [0.0, -7.528, -2.212], [-2.173, -3.764, -2.212], [-4.346, 0.0, -2.212], [0.0, 0.0, -2.212], [-6.519, -8.782, -1.332], [0.0, -5.018, -1.332], [-2.173, -8.782, -1.332], [-4.346, -5.018, -1.332], [-6.519, -1.255, -1.332], [-2.173, -1.255, -1.332], [-6.519, -8.782, 1.332], [0.0, -5.018, 1.332], [-2.173, -8.782, 1.332], [-4.346, -5.018, 1.332], [-6.519, -1.255, 1.332], [-2.173, -1.255, 1.332], [-4.346, -7.528, 2.212], [-6.519, -3.764, 2.212], [0.0, -7.528, 2.212], [-2.173, -3.764, 2.212], [-4.346, 0.0, 2.212], [0.0, 0.0, 2.212], [-4.346, -7.528, 4.877], [-6.519, -3.764, 4.877], [0.0, -7.528, 4.877], [-2.173, -3.764, 4.877], [-4.346, 0.0, 4.877], [0.0, 0.0, 4.877], [-6.519, -8.782, 5.757], [0.0, -5.018, 5.757], [-2.173, -8.782, 5.757], [-4.346, -5.018, 5.757], [-6.519, -1.255, 5.757], [-2.173, -1.255, 5.757], [-6.529, -8.864, 8.355], [0.009, -4.995, 8.401], [-2.139, -8.729, 8.385], [-4.52, -5.034, 8.449], [-6.432, -1.195, 8.406], [-2.178, -1.429, 8.465], [-0.014, -0.113, 9.182], [-4.386, -7.575, 9.198], [0.067, -7.502, 9.206], [-4.239, 0.034, 9.265], [-6.601, -3.621, 9.443], [-2.268, -3.991, 9.38], [-6.374, -10.816, 11.759], [-4.367, -2.965, 11.824], [-2.0, -5.371, 11.84], [0.665, -3.247, 11.81], [-1.979, -10.486, 11.834], [0.4, -7.752, 11.882], [-4.394, -7.784, 11.883], [-1.945, -7.885, 13.573], [0.111, -5.569, 13.65], [0.251, -10.06, 13.622], [-4.185, -10.039, 13.635], [-4.04, -5.664, 13.687], [-2.057, -3.39, 13.703], [0.224, -1.202, 13.73], [-6.234, -3.393, 13.77], [-4.15, -1.051, 13.754], [-6.341, -7.807, 13.77], [-6.312, -5.604, 15.343], [-6.317, -1.093, 15.342], [-1.964, -1.089, 15.321], [-1.971, -10.099, 15.359], [-6.311, -10.101, 15.369], [-1.965, -5.619, 15.413], [-4.13, -7.865, 15.397], [0.191, -7.864, 15.397], [0.185, -3.371, 15.408], [-4.118, -3.369, 15.445], [-4.139, -5.622, 17.079], [-4.138, -1.077, 17.065], [-6.311, -3.356, 17.084], [0.205, -5.612, 17.067], [-1.964, -7.877, 17.059], [-4.145, -10.119, 17.046], [0.204, -1.096, 17.057], [-1.968, -3.349, 17.084], [-6.319, -7.867, 17.069], [0.209, -10.124, 17.039], [-1.967, -5.61, 18.757], [-1.966, -1.093, 18.735], [-4.142, -3.349, 18.757], [-6.316, -5.608, 18.752], [0.204, -7.869, 18.748], [-1.967, -10.129, 18.738], [-6.315, -1.093, 18.735], [0.208, -3.352, 18.759], [-4.141, -7.871, 18.749], [-6.315, -10.134, 18.735], [-4.14, -5.61, 20.424], [-4.14, -1.096, 20.412], [-6.312, -3.353, 20.429], [0.204, -5.61, 20.428], [-1.967, -7.869, 20.413], [-4.142, -10.127, 20.402], [0.206, -1.096, 20.414], [-1.968, -3.353, 20.429], [-6.317, -7.87, 20.414], [0.206, -10.127, 20.403], [-1.965, -5.608, 22.107], [-1.963, -1.1, 22.08], [-4.142, -3.357, 22.096], [-6.318, -5.606, 22.103], [0.203, -7.862, 22.081], [-1.968, -10.128, 22.069], [-6.316, -1.103, 22.083], [0.206, -3.357, 22.109], [-4.14, -7.862, 22.081], [-6.313, -10.13, 22.07], [-4.139, -5.613, 23.775], [-4.137, -1.096, 23.754], [-6.322, -3.355, 23.797], [0.203, -5.608, 23.804], [-1.964, -7.869, 23.766], [-4.14, -10.131, 23.73], [0.207, -1.104, 23.778], [-1.958, -3.355, 23.791], [-6.319, -7.866, 23.753], [0.206, -10.129, 23.742]]}}, {"contact_face": "(210)", "contact_strains_percent": [3.8, 0.5], "area_angstrom2": 98.1, "formula": "Cd41Hf36Os32Se50", "electron_barrier_eV": -0.41, "hole_barrier_eV": 1.82, "interface_energy_J_per_m2": 0.71, "rough_electron_barrier_at_the_opposite_face_eV": 0.45, "depth_of_the_deepest_atom_whose_bonding_differs_from_the_bulks_angstrom": 3.9, "k_mesh": [4, 2, 1], "largest_force_eV_per_angstrom": 0.071, "relaxation_settled": true, "thickest_mixed_layer_angstrom": 0.0, "contact_atoms": 68, "contact_atoms_over_3.6_angstrom_from_the_semiconductors": 39, "structure_from_the_learned_potential": {"lattice_angstrom": [[0.0, 7.528, 0.0], [-13.038, 0.0, 0.0], [0.119, -0.81, 39.296]], "species": ["Hf", "Hf", "Hf", "Hf", "Os", "Os", "Os", "Os", "Hf", "Hf", "Hf", "Hf", "Os", "Os", "Os", "Os", "Hf", "Hf", "Hf", "Hf", "Se", "Se", "Cd", "Cd", "Se", "Se", "Se", "Se", "Cd", "Cd", "Cd", "Se", "Se", "Se", "Se", "Se", "Se", "Cd", "Cd", "Cd", "Cd", "Cd", "Cd", "Se", "Se", "Se", "Se", "Se", "Se", "Cd", "Cd", "Cd", "Cd", "Cd", "Cd", "Se", "Se", "Se", "Se", "Se", "Se", "Cd", "Cd", "Cd", "Cd", "Cd", "Cd", "Se", "Se", "Se", "Se", "Se", "Se", "Cd", "Cd", "Cd", "Cd", "Cd", "Cd", "Se", "Se", "Se", "Se", "Se", "Se", "Cd", "Cd", "Cd", "Cd", "Cd", "Cd", "Se", "Se", "Se", "Se", "Se", "Se", "Cd", "Cd", "Cd", "Cd", "Cd", "Cd", "Se", "Se", "Se", "Se", "Se", "Se", "Se", "Se", "Hf", "Hf", "Hf", "Hf", "Os", "Os", "Os", "Os", "Hf", "Hf", "Hf", "Hf", "Os", "Os", "Os", "Os", "Hf", "Hf", "Hf", "Hf", "Os", "Os", "Os", "Os", "Hf", "Hf", "Hf", "Hf", "Os", "Os", "Os", "Os", "Hf", "Hf", "Hf", "Hf", "Os", "Os", "Os", "Os", "Hf", "Hf", "Hf", "Hf", "Os", "Os", "Os", "Os"], "cartesian_positions_angstrom": [[-9.348, 3.749, -17.601], [-6.067, 3.749, -17.593], [-2.804, 3.736, -17.553], [-12.602, 3.734, -17.556], [-7.706, 6.012, -16.797], [-4.445, 5.997, -16.777], [-1.186, 5.997, -16.774], [-10.97, 5.985, -16.777], [-12.595, 0.777, -16.137], [-2.795, 0.791, -16.112], [-6.116, 0.804, -16.111], [-9.283, 0.817, -16.087], [-7.702, 3.04, -15.605], [-10.958, 2.978, -15.591], [-4.443, 2.998, -15.57], [-1.19, 2.99, -15.449], [-2.753, 5.083, -14.629], [-6.148, 5.025, -14.627], [-9.252, 5.0, -14.607], [-12.662, 5.038, -14.573], [-10.952, 7.162, -14.292], [-4.468, 7.181, -14.28], [-1.075, 1.113, -13.382], [-7.277, 2.014, -13.208], [-10.975, 3.57, -13.114], [-4.451, 3.616, -13.084], [-1.184, 6.052, -12.627], [-7.701, 5.914, -12.635], [-1.834, 3.452, -11.997], [-8.824, 4.33, -10.923], [-6.685, 0.788, -10.933], [-4.474, -0.049, -9.524], [-2.172, 3.713, -9.379], [-10.793, 3.776, -9.298], [-6.605, 3.649, -9.385], [-0.015, 0.014, -9.537], [-8.683, -0.124, -9.271], [-11.029, 6.306, -8.415], [-13.07, 2.363, -8.434], [-6.487, 6.116, -8.363], [-8.727, 2.337, -8.327], [-2.104, 6.316, -8.504], [-4.339, 2.364, -8.444], [-10.865, 6.273, -5.757], [-13.038, 2.509, -5.757], [-6.519, 6.273, -5.757], [-8.692, 2.509, -5.757], [-2.173, 6.273, -5.757], [-4.346, 2.509, -5.757], [-8.692, 7.528, -4.877], [-10.865, 3.764, -4.877], [-4.346, 7.528, -4.877], [-6.519, 3.764, -4.877], [0.0, 0.0, -4.877], [-2.173, 3.764, -4.877], [-8.692, 7.528, -2.212], [-10.865, 3.764, -2.212], [-4.346, 7.528, -2.212], [-6.519, 3.764, -2.212], [0.0, 0.0, -2.212], [-2.173, 3.764, -2.212], [-10.865, 6.273, -1.332], [-13.038, 2.509, -1.332], [-6.519, 6.273, -1.332], [-8.692, 2.509, -1.332], [-2.173, 6.273, -1.332], [-4.346, 2.509, -1.332], [-10.865, 6.273, 1.332], [-13.038, 2.509, 1.332], [-6.519, 6.273, 1.332], [-8.692, 2.509, 1.332], [-2.173, 6.273, 1.332], [-4.346, 2.509, 1.332], [-8.692, 7.528, 2.212], [-10.865, 3.764, 2.212], [-4.346, 7.528, 2.212], [-6.519, 3.764, 2.212], [0.0, 0.0, 2.212], [-2.173, 3.764, 2.212], [-8.692, 7.528, 4.877], [-10.865, 3.764, 4.877], [-4.346, 7.528, 4.877], [-6.519, 3.764, 4.877], [0.0, 0.0, 4.877], [-2.173, 3.764, 4.877], [-10.865, 6.273, 5.757], [-13.038, 2.509, 5.757], [-6.519, 6.273, 5.757], [-8.692, 2.509, 5.757], [-2.173, 6.273, 5.757], [-4.346, 2.509, 5.757], [-10.863, 6.216, 8.429], [-13.056, 2.594, 8.542], [-6.604, 6.328, 8.365], [-8.695, 2.578, 8.537], [-2.076, 6.34, 8.361], [-4.348, 2.359, 8.478], [-6.418, 3.839, 9.126], [-2.298, 3.862, 9.158], [-12.933, 7.596, 9.303], [-8.784, 7.581, 9.314], [-4.341, -0.148, 9.396], [-10.872, 3.768, 9.502], [-4.318, 5.316, 11.084], [-10.843, 0.202, 11.604], [-1.324, 0.111, 11.657], [-7.32, 0.115, 11.654], [-10.842, 4.088, 12.376], [-4.323, 2.189, 12.414], [-1.138, 4.021, 12.671], [-7.504, 4.024, 12.663], [-12.504, 6.176, 13.011], [-9.18, 6.174, 13.01], [-2.788, 6.056, 13.156], [-5.852, 6.058, 13.153], [-10.84, 0.603, 14.11], [-7.578, 0.602, 14.136], [-1.065, 0.602, 14.141], [-4.321, 0.439, 14.146], [-12.457, 2.787, 14.449], [-9.221, 2.787, 14.444], [-2.725, 2.806, 14.494], [-5.916, 2.807, 14.487], [-7.581, 5.1, 15.243], [-1.062, 5.1, 15.249], [-10.84, 5.117, 15.244], [-4.322, 5.098, 15.323], [-9.212, -0.18, 16.068], [-12.47, -0.18, 16.072], [-2.679, -0.17, 16.125], [-5.964, -0.171, 16.121], [-1.054, 2.122, 16.726], [-4.322, 2.132, 16.75], [-7.593, 2.122, 16.719], [-10.844, 2.122, 16.712], [-2.684, 4.344, 17.437], [-5.961, 4.345, 17.431], [-9.217, 4.342, 17.397], [-12.468, 4.34, 17.403], [-1.055, 6.602, 18.198], [-4.323, 6.618, 18.226], [-7.594, 6.6, 18.187], [-10.844, 6.607, 18.191], [-2.69, 1.387, 18.9], [-5.958, 1.385, 18.892], [-9.218, 1.378, 18.868], [-12.471, 1.38, 18.876], [-1.06, 3.647, 19.588], [-4.318, 3.657, 19.608], [-7.59, 3.656, 19.57], [-10.852, 3.65, 19.587], [-2.694, 5.902, 20.332], [-5.958, 5.912, 20.327], [-9.217, 5.908, 20.321], [-12.468, 5.894, 20.319], [-1.063, 0.617, 21.029], [-4.324, 0.632, 21.061], [-7.591, 0.623, 21.002], [-10.842, 0.622, 21.042]]}, "structure_relaxed_in_r2scan": {"lattice_angstrom": [[0.0, 7.528, 0.0], [-13.038, 0.0, 0.0], [0.132, -0.853, 39.328]], "species": ["Hf", "Hf", "Hf", "Hf", "Os", "Os", "Os", "Os", "Hf", "Hf", "Hf", "Hf", "Os", "Os", "Os", "Os", "Hf", "Hf", "Hf", "Hf", "Se", "Se", "Cd", "Cd", "Se", "Se", "Se", "Se", "Cd", "Cd", "Cd", "Se", "Se", "Se", "Se", "Se", "Se", "Cd", "Cd", "Cd", "Cd", "Cd", "Cd", "Se", "Se", "Se", "Se", "Se", "Se", "Cd", "Cd", "Cd", "Cd", "Cd", "Cd", "Se", "Se", "Se", "Se", "Se", "Se", "Cd", "Cd", "Cd", "Cd", "Cd", "Cd", "Se", "Se", "Se", "Se", "Se", "Se", "Cd", "Cd", "Cd", "Cd", "Cd", "Cd", "Se", "Se", "Se", "Se", "Se", "Se", "Cd", "Cd", "Cd", "Cd", "Cd", "Cd", "Se", "Se", "Se", "Se", "Se", "Se", "Cd", "Cd", "Cd", "Cd", "Cd", "Cd", "Se", "Se", "Se", "Se", "Se", "Se", "Se", "Se", "Hf", "Hf", "Hf", "Hf", "Os", "Os", "Os", "Os", "Hf", "Hf", "Hf", "Hf", "Os", "Os", "Os", "Os", "Hf", "Hf", "Hf", "Hf", "Os", "Os", "Os", "Os", "Hf", "Hf", "Hf", "Hf", "Os", "Os", "Os", "Os", "Hf", "Hf", "Hf", "Hf", "Os", "Os", "Os", "Os", "Hf", "Hf", "Hf", "Hf", "Os", "Os", "Os", "Os"], "cartesian_positions_angstrom": [[-9.36, 3.745, -17.614], [-6.075, 3.752, -17.605], [-2.821, 3.742, -17.57], [-12.607, 3.737, -17.564], [-7.719, 6.006, -16.798], [-4.459, 5.982, -16.804], [-1.195, 5.983, -16.779], [-10.979, 5.955, -16.807], [-12.642, 0.77, -16.172], [-2.797, 0.781, -16.151], [-6.16, 0.8, -16.139], [-9.253, 0.801, -16.126], [-7.712, 3.054, -15.629], [-10.977, 2.959, -15.559], [-4.438, 2.974, -15.562], [-1.209, 3.0, -15.463], [-2.762, 5.124, -14.646], [-6.178, 5.056, -14.632], [-9.249, 5.036, -14.618], [-12.685, 5.077, -14.591], [-10.958, 7.23, -14.342], [-4.491, 7.241, -14.304], [-1.149, 1.097, -13.461], [-7.347, 2.076, -13.2], [-10.992, 3.652, -13.117], [-4.473, 3.673, -13.115], [-1.198, 6.092, -12.623], [-7.705, 5.957, -12.632], [-1.783, 3.486, -12.051], [-8.782, 4.229, -11.016], [-6.646, 0.793, -10.959], [-4.455, -0.068, -9.487], [-2.146, 3.686, -9.409], [-10.764, 3.752, -9.326], [-6.584, 3.656, -9.344], [0.002, -0.014, -9.486], [-8.669, -0.114, -9.271], [-10.984, 6.276, -8.431], [-13.035, 2.361, -8.443], [-6.501, 6.128, -8.368], [-8.702, 2.34, -8.33], [-2.11, 6.289, -8.516], [-4.332, 2.371, -8.457], [-10.865, 6.273, -5.757], [-13.038, 2.509, -5.757], [-6.519, 6.273, -5.757], [-8.692, 2.509, -5.757], [-2.173, 6.273, -5.757], [-4.346, 2.509, -5.757], [-8.692, 7.528, -4.877], [-10.865, 3.764, -4.877], [-4.346, 7.528, -4.877], [-6.519, 3.764, -4.877], [0.0, 0.0, -4.877], [-2.173, 3.764, -4.877], [-8.692, 7.528, -2.212], [-10.865, 3.764, -2.212], [-4.346, 7.528, -2.212], [-6.519, 3.764, -2.212], [0.0, 0.0, -2.212], [-2.173, 3.764, -2.212], [-10.865, 6.273, -1.332], [-13.038, 2.509, -1.332], [-6.519, 6.273, -1.332], [-8.692, 2.509, -1.332], [-2.173, 6.273, -1.332], [-4.346, 2.509, -1.332], [-10.865, 6.273, 1.332], [-13.038, 2.509, 1.332], [-6.519, 6.273, 1.332], [-8.692, 2.509, 1.332], [-2.173, 6.273, 1.332], [-4.346, 2.509, 1.332], [-8.692, 7.528, 2.212], [-10.865, 3.764, 2.212], [-4.346, 7.528, 2.212], [-6.519, 3.764, 2.212], [0.0, 0.0, 2.212], [-2.173, 3.764, 2.212], [-8.692, 7.528, 4.877], [-10.865, 3.764, 4.877], [-4.346, 7.528, 4.877], [-6.519, 3.764, 4.877], [0.0, 0.0, 4.877], [-2.173, 3.764, 4.877], [-10.865, 6.273, 5.757], [-13.038, 2.509, 5.757], [-6.519, 6.273, 5.757], [-8.692, 2.509, 5.757], [-2.173, 6.273, 5.757], [-4.346, 2.509, 5.757], [-10.859, 6.294, 8.411], [-13.141, 2.592, 8.516], [-6.632, 6.347, 8.346], [-8.596, 2.584, 8.514], [-2.049, 6.353, 8.342], [-4.348, 2.352, 8.46], [-6.324, 3.911, 9.243], [-2.379, 3.921, 9.25], [-12.942, 7.607, 9.401], [-8.775, 7.601, 9.417], [-4.341, -0.156, 9.382], [-10.867, 3.741, 8.982], [-4.323, 5.306, 11.046], [-10.845, 0.258, 11.612], [-1.373, 0.177, 11.654], [-7.273, 0.174, 11.651], [-10.846, 4.16, 12.639], [-4.32, 2.241, 12.443], [-1.131, 4.065, 12.727], [-7.517, 4.055, 12.705], [-12.523, 6.256, 13.051], [-9.164, 6.251, 13.047], [-2.795, 6.096, 13.16], [-5.854, 6.089, 13.159], [-10.843, 0.667, 14.153], [-7.555, 0.631, 14.166], [-1.093, 0.634, 14.173], [-4.324, 0.437, 14.147], [-12.473, 2.783, 14.489], [-9.212, 2.783, 14.484], [-2.724, 2.811, 14.515], [-5.925, 2.813, 14.51], [-7.585, 5.129, 15.277], [-1.064, 5.133, 15.29], [-10.844, 5.156, 15.244], [-4.324, 5.093, 15.334], [-9.21, -0.173, 16.082], [-12.476, -0.171, 16.088], [-2.691, -0.182, 16.133], [-5.958, -0.183, 16.129], [-1.058, 2.119, 16.776], [-4.321, 2.14, 16.775], [-7.59, 2.119, 16.764], [-10.847, 2.122, 16.764], [-2.686, 4.338, 17.441], [-5.962, 4.342, 17.436], [-9.218, 4.344, 17.403], [-12.469, 4.34, 17.408], [-1.056, 6.594, 18.244], [-4.322, 6.609, 18.265], [-7.593, 6.593, 18.226], [-10.845, 6.593, 18.224], [-2.693, 1.367, 18.906], [-5.956, 1.367, 18.894], [-9.216, 1.36, 18.877], [-12.47, 1.363, 18.891], [-1.059, 3.618, 19.606], [-4.316, 3.626, 19.616], [-7.589, 3.626, 19.58], [-10.852, 3.624, 19.594], [-2.693, 5.859, 20.348], [-5.963, 5.871, 20.345], [-9.211, 5.866, 20.339], [-12.468, 5.85, 20.336], [-1.063, 0.592, 21.056], [-4.326, 0.597, 21.073], [-7.587, 0.591, 21.019], [-10.84, 0.582, 21.062]]}}], "notes_on_the_results": {"notes": ["in cells 1 and 2 the two interfaces together are rich in the semiconductor's anions, as the search could choose among a face's endings and add atoms; a real contact with fewer to draw on could have another barrier", "at electron barriers under 0.16 eV the Fermi level is inside r²SCAN's own conduction band, whose electrons may hold the barrier up", "a negative interface energy may mean that the two crystals gain by reacting, or may come from where a free chemical potential was put in its range. The barrier is that of the arrangements found, and another search could give a different one", "the search could add or remove atoms at the chemical potentials given, as if from a reservoir, and the interface energy includes what that gained; had the two crystals been their only source, with pure elements left over, the same cells would give 1.32 J/m², or less if those elements reacted in turn", "the calculated gap is 0.2 to 0.4 eV narrower than the measured one"]}, "run_times": ["structure search with the learned potential PET-MAD, 3 runs (83 to 181 atoms): 336 to 824 s each on 16 vCPUs (AMD EPYC, Intel Xeon).", "r²SCAN relaxation in our DFT code (181 atoms): 533 s on 60 vCPUs (AMD EPYC).", "r²SCAN single point in our DFT code (181 atoms): 929 s on 60 vCPUs (AMD EPYC).", "r²SCAN relaxation in our DFT code (159 atoms): 635 s on 16 vCPUs (AMD EPYC).", "r²SCAN single point in our DFT code (159 atoms): 494 s on 60 vCPUs (Intel Xeon)."]}